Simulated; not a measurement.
{"formula": "BaMnAsO6", "space_group": "P312", "property": "phonon spectrum", "method": {"name": "harmonic phonons by finite displacements in r²SCAN+U", "program": "The DFT code for the forces and phonopy 4.13 for the dynamical matrices, with our own scripts for the force constants, their interpolation and the sums", "known_error": "In our tests on crystals that r²SCAN makes magnetic metals, the highest optical frequency at Γ, without any longitudinal shift, was typically 4% from the measured one and at worst 19% (12 crystals), but it gave a stable ferromagnet (hcp Co) a large imaginary mode in two programs. Those tests had phonopy's usual interpolation, and not this one, which hasn't been tested against measurement. It's least sure for the softest sound waves, which it can make too stiff or too soft, and so for the displacements, above all in layers, chains or molecules."}, "notes": ["The force constants are from frozen waves at 4 distinct wavevectors, on a superlattice that is at least 9 Å across.", "The electrons are smeared by 0.15 eV, which weakens any anomaly that comes from the Fermi surface.", "On a superlattice under 10 Å across the displacements may be off by 5% or more, since it has few of the long waves on which they rest.", "The sums over the modes are given whether or not the crystal survives to each temperature, and leave out anharmonicity, thermal expansion, the electrons' part and the spins' part.", "The k-points can move a metal's low modes far: in our tests a denser mesh raised one by half in one metal, and made a large imaginary one real in another.", "An instability that the Fermi surface causes between the calculated wavevectors could be missed, as could a weak one to a uniform strain.", "The Debye temperature is that of a Debye spectrum with the same mean frequency, and can lie far from the usual one, which rests on the sound waves.", "The remaining notes are on the crystal's structure and ground state.", "r²SCAN+U can choose the wrong magnetic order, or give one to a crystal that really has none."], "caution": "Some of these results are doubtful; see the notes after them.", "values": {"has_imaginary_modes": false, "highest_frequency_cm-1": 700, "optical_frequencies_at_gamma_cm-1": [91, 91, 126, 215, 220, 220, 256, 272, 272, 279, 339, 339, 420, 420, 502, 502, 522, 522, 550, 598, 636, 686, 686, 698], "frequencies_at_zone_boundary_cm-1": {"L": [47, 75, 76, 99, 131, 153, 188, 201, 224, 252, 254, 301, 327, 372, 376, 453, 479, 489, 495, 546, 547, 558, 592, 606, 676, 684, 693], "M": [54, 62, 85, 107, 128, 146, 193, 196, 228, 253, 253, 300, 327, 370, 374, 453, 476, 494, 494, 536, 545, 565, 590, 611, 681, 682, 690], "A": [63, 63, 73, 73, 113, 113, 215, 215, 218, 263, 269, 279, 279, 346, 346, 427, 427, 501, 501, 530, 530, 585, 599, 622, 680, 680, 682]}, "dispersion_cm-1": {"(ζ, 0, 0)": {"ζ = 0": [0, 0, 0, 91, 91, 126, 215, 220, 220, 256, 272, 272, 279, 339, 339, 420, 420, 502, 502, 522, 522, 550, 598, 636, 686, 686, 698], "ζ = 1/4*": [34, 68, 80, 90, 119, 143, 180, 216, 229, 245, 246, 311, 312, 351, 364, 435, 440, 495, 500, 527, 542, 550, 594, 626, 684, 684, 693], "ζ = 1/2": [54, 62, 85, 107, 128, 146, 193, 196, 228, 253, 253, 300, 327, 370, 374, 453, 476, 494, 494, 536, 545, 565, 590, 611, 681, 682, 690]}, "(ζ, ζ, 0)": {"ζ = 0": [0, 0, 0, 91, 91, 126, 215, 220, 220, 256, 272, 272, 279, 339, 339, 420, 420, 502, 502, 522, 522, 550, 598, 636, 686, 686, 698], "ζ = 1/3*": [70, 71, 105, 120, 121, 124, 193, 214, 219, 234, 259, 323, 341, 346, 378, 449, 484, 486, 517, 534, 549, 563, 578, 616, 679, 682, 689], "ζ = 1/2": [54, 62, 85, 107, 128, 146, 193, 196, 228, 253, 253, 300, 327, 370, 374, 453, 476, 494, 494, 536, 545, 565, 590, 611, 681, 682, 690]}, "(0, 0, ζ)": {"ζ = 0": [0, 0, 0, 91, 91, 126, 215, 220, 220, 256, 272, 272, 279, 339, 339, 420, 420, 502, 502, 522, 522, 550, 598, 636, 686, 686, 698], "ζ = 1/4*": [38, 39, 71, 85, 87, 125, 217, 218, 218, 259, 276, 276, 276, 341, 343, 423, 424, 500, 503, 525, 527, 565, 598, 631, 683, 683, 690], "ζ = 1/2": [63, 63, 73, 73, 113, 113, 215, 215, 218, 263, 269, 279, 279, 346, 346, 427, 427, 501, 501, 530, 530, 585, 599, 622, 680, 680, 682]}}, "density_of_states": {"bin_width_cm-1": 40, "percent_of_modes": [0, 8, 8, 4, 5, 8, 7, 4, 6, 4, 2, 5, 8, 9, 5, 4, 2, 9]}, "mean_frequency_cm-1": 365, "mean_frequency_by_element_cm-1": {"Ba": 89, "Mn": 309, "As": 252, "O": 439}, "debye_temperature_of_the_mean_frequency_K": 700, "widest_gap_cm-1": 40, "branch_groups": [{"branches": 15, "range_cm-1": [0, 380], "kinetic_energy_percent": {"O": 47, "Ba": 20, "As": 18, "Mn": 16}}, {"branches": 8, "range_cm-1": [420, 599], "kinetic_energy_percent": {"O": 89}}, {"branches": 1, "range_cm-1": [606, 636], "kinetic_energy_percent": {"O": 93}}, {"branches": 3, "range_cm-1": [676, 700], "kinetic_energy_percent": {"O": 97}}], "zero_point_energy_meV_per_atom": 67.8, "vibrational_free_energy_meV_per_atom": {"50 K": 68, "100 K": 66, "200 K": 56, "298 K": 39, "600 K": -49, "1000 K": -220}, "vibrational_entropy_J_per_K_mol_atoms": {"50 K": 1.9, "100 K": 5.6, "200 K": 13.3, "298 K": 20.0, "600 K": 34.8, "1000 K": 47.0}, "isochoric_heat_capacity_J_per_K_mol_atoms": {"50 K": 3.5, "100 K": 7.8, "200 K": 14.7, "298 K": 18.8, "600 K": 23.0, "1000 K": 24.2}, "isochoric_specific_heat_at_298_K_J_per_g_K": 0.465, "mean_on_site_force_constant_N_per_m": {"Ba": 74, "Mn": 387, "As": 388, "O": 213}, "rms_displacement_along_one_axis_at_298_K_Å": {"Ba": 0.096, "Mn": 0.077, "As": 0.078, "O": 0.094}, "rms_displacement_along_one_axis_at_0_K_Å": {"Ba": 0.039, "Mn": 0.039, "As": 0.037, "O": 0.058}, "rms_displacement_by_axis_at_298_K_Å": {"Ba": {"c": 0.079, "perpendicular to c": 0.104}, "Mn": {"c": 0.083, "perpendicular to c": 0.074}, "As": {"c": 0.086, "perpendicular to c": 0.074}, "O": {"c": 0.095, "perpendicular to c": 0.093}}}, "structure": {"cell": {"a": 4.936, "c": 5.832}, "sites": [["Ba", "1a", 0, 0, 0], ["Mn", "1d", "1/3", "2/3", 0.5], ["As", "1f", "2/3", "1/3", 0.5], ["O", "6l", 0.394, 0.0072, 0.3193]], "relaxed_in": "r²SCAN+U (U = 1.7 eV on Mn)", "starting_structure": "a calculated one from the Alexandria database"}, "ground_state": {"method": "r²SCAN+U", "program": "dft", "energy_above_hull_meV_per_atom": 121, "magnetic_order": "ferromagnetic"}, "notes_on_the_results": {"notes": ["For the interpolation, each force constant is shared among its pair's periodic images, with weights that fall as the seventh power of their distance, and the shares are then adjusted to meet Born and Huang's conditions of rotational invariance and zero stress. That leaves the modes at the superlattice's own wavevectors as they were calculated.", "The zone's boundary is listed only where a wave doubles the cell. The softest mode there has 38% of its kinetic energy on Ba, 31% on O, 18% on As and 13% on Mn, and moves the atoms mostly perpendicular to c. O moves furthest.", "It's calculated as a metal, without LO–TO splitting, so if the real crystal has a gap, the top of each band of modes may be too low.", "The forces are those of its calculated ferromagnetic order at 0 K.", "The dispersion's lines are in the reciprocal axes of the conventional cell, and run from Γ up to the wave that doubles the primitive cell. A point with * is interpolated, which is least sure for the lowest branches, and can make a real mode imaginary, or an imaginary one real. On a superlattice under 10 Å across, a low mode with * can be off by half or more, as one was in our test of HfVGe.", "The remaining notes are on the crystal's structure and ground state.", "The Mn ions lie on a symmetry axis and, by a rough count from the net moment, may have their d level partly filled, and no run started from a Jahn–Teller distortion that alternates from ion to ion. So r²SCAN+U could have missed a gap that needs such a distortion, or an order of the orbitals or charges.", "The crystal comes out as a metal with its U, which suits insulators: a U favours moments, and an order of charges or orbitals that would open a gap can be missed."]}, "run_times": {"this_property": ["r²SCAN+U single point (9 atoms, 648 k-points, spin-polarised): 42 s on 4 vCPUs (AMD EPYC).", "r²SCAN+U single point, 46 runs (spin-polarised): from 21 s (9 atoms, 648 k-points) to 2.2 min (18 atoms, 324 k-points) on 16 vCPUs, summing to 40 min.", "phonopy, phonon spectrum and thermal properties from given force constants (9 atoms): 2 s on 4 vCPUs (AMD EPYC).", "phonopy, phonon spectrum and thermal properties from given force constants (9 atoms): 2 s on 1 vCPU (Intel Xeon).", "phonopy, phonon density of states from given force constants (9 atoms): 1 s on 1 vCPU (Intel Xeon).", "phonopy, phonon dispersion from given force constants (9 atoms): 1 s on 1 vCPU (Intel Xeon).", "Together these used 11 vCPU-hours."]}}